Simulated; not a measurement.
{"formula": "La4Ga2O9", "space_group": "P2_1/c", "property": "vacancy", "of": {"defect": "Ga vacancy", "site": ["Ga", "4e", 0.2787, 0.6922, 0.8704], "charge": 0}, "method": {"name": "r²SCAN supercell, relaxed in a fixed cell", "program": "dft", "known_error": "In 25 pure metals the vacancy's energy was 0.3 eV from the measured one on average and up to 1.1 eV off, and five vacancies other than O's in compounds with a gap were 0.2 to 1.1 eV too low; no alloy or metallic compound was checked, and of magnetic compounds only two oxides, whose O vacancies were 0.3 and 0.9 eV too high."}, "notes": ["It is in a supercell of 120 atoms that repeats every 11.7 Å.", "In the compound the chemical potential of Ga is at most its element's, and wherever it is lower, the vacancy costs less by as much.", "Only the neutral defect was calculated, though in a crystal with a gap a charged one may cost less.", "An element's sites are numbered in the order in which the structure lists them.", "The remaining notes are on the crystal's structure and ground state.", "The gap in r²SCAN is typically 20 to 30% too narrow, by our tests."], "caution": "Some of these results are doubtful; see the notes after them.", "structure": {"cell": {"a": 7.985, "b": 11.212, "c": 11.615, "beta": 109.49}, "sites": [["La", "4e", 0.0222, 0.0982, 0.2867], ["La", "4e", 0.1665, 0.6233, 0.5734], ["La", "4e", 0.336, 0.1242, 0.915], ["La", "4e", 0.4745, 0.5847, 0.1915], ["Ga", "4e", 0.1537, 0.1894, 0.6185], ["Ga", "4e", 0.2787, 0.6922, 0.8704], ["O", "4e", 0.0707, 0.0094, 0.8992], ["O", "4e", 0.0659, 0.7479, 0.883], ["O", "4e", 0.1369, 0.2281, 0.4626], ["O", "4e", 0.2039, 0.037, 0.6776], ["O", "4e", 0.2675, 0.7194, 0.2333], ["O", "4e", 0.2769, 0.5365, 0.8237], ["O", "4e", 0.285, 0.2182, 0.2487], ["O", "4e", 0.4246, 0.0017, 0.105], ["O", "4e", 0.4234, 0.7329, 0.0222]], "relaxed_in": "r²SCAN", "starting_structure": "a measured one from the Crystallography Open Database"}, "values": {"formation_energy_with_its_atom_put_in_its_element_eV": 7.66, "the_same_with_no_atom_moved_eV": 9.87, "element_as": "α-Ga (space group Cmce)", "change_of_net_moment_muB": 1.0}, "ground_state": {"method": "r²SCAN", "program": "dft", "energy_above_hull_meV_per_atom": 0, "magnetic_order": "none"}, "notes_on_the_results": {"notes": ["Of the sites that DFT relaxed, the cheapest is Ga2.", "Relaxing moves the nearest atoms: 4 O by between 0.02 Å inwards and 0.38 Å outwards. That counts only the distance from the site, and the whole move is up to 1.94 Å. The distances that shorten by 0.4 Å or more, to under 3.6 Å, are 1 La–O from 4.57 to 2.67 Å, 1 O–O from 3.12 to 1.33 Å, 1 La–O from 4.07 to 2.77 Å, 1 Ga–O from 4.24 to 3.55 Å, 1 O–O from 3.90 to 3.08 Å, 1 O–O from 3.72 to 3.20 Å and 4 more, which may include new bonds.", "The crystal's gap in r²SCAN is 4.34 eV, and the vacancy leaves 2.0 electrons in it, about 0.4 eV above the valence band, and 1.0 empty states in it, about 1.7 eV above the valence band. Further filled levels lie up to about 0.3 eV above the valence band.", "Many real oxides, nitrides and halides trap a hole on one or two anions beside a cation's vacancy, and a functional without exact exchange tends to spread it. So such a vacancy's empty levels may lie much deeper in the gap, and nothing here shows that it is a shallow acceptor.", "A learned potential (PET-OMat) gave DFT its first guesses. It also pushed the atoms around this vacancy to look for other minima, and found six low ones. One of those led DFT to the form that counts. Such a search can miss a still lower one. Eight further starting structures for DFT had a new bond between two of the vacancy's anions. Those gave no clearly lower form. Also relaxed: Ga1 from a pushed guess, 0.36 eV higher (its largest move is O's 1.02 Å, its shortest new contact is O–O at 1.32 Å and its highest filled level lies about 0.5 eV above the valence band); Ga1 from another pushed guess, 0.47 eV higher (its largest move is O's 2.85 Å, its shortest new contact is O–O at 1.33 Å and its highest filled level lies about 0.6 eV above the valence band); Ga1 from another pushed guess, 0.55 eV higher (its largest move is O's 1.86 Å, its shortest new contact is O–O at 1.32 Å and its highest filled level lies about 1.1 eV above the valence band); Ga2 from another pushed guess, 0.64 eV higher; Ga2 from its first guess, 0.84 eV higher; Ga1 from its first guess, 0.87 eV higher; Ga1 from a starting structure with bonded anions, 0.90 eV higher; Ga2 from another pushed guess, 0.96 eV higher; Ga1 from another pushed guess, 1.03 eV higher; Ga2 from a starting structure with bonded anions, 1.22 eV higher; Ga2 from another pushed guess, 1.28 eV higher."]}, "run_times": {"this_property": ["The learned potential PET-OMat, relaxations of a supercell with a vacancy (119 atoms, 2 defect positions): 3.6 min on 16 vCPUs (AMD EPYC).", "r²SCAN relaxation in a fixed cell, 49 runs (5 k-points): from 95 s (120 atoms, 6 steps) to 6.8 min (119 atoms, spin-polarised, 13 steps) on 16 vCPUs (AMD EPYC), summing to 2.8 h.", "r²SCAN single point, 53 runs: from 16 s (60 atoms, 10 k-points) to 6.5 min (119 atoms, 12 k-points, spin-polarised) on 16 vCPUs (AMD EPYC), summing to 1.7 h.", "Together these used 72 vCPU-hours.", "Its runs, timed or not, include those on the perfect crystal, but not any shared ones behind its element's energy."]}}